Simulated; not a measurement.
{"fragment": "H", "formula": "H", "covered_by": "Si*, 24 in the cell, or 15.3 a nm²", "face": "IrSi(011)", "about": "Part of a network of reactions for the thermal atomic layer deposition of IrSi on itself. The slab was cut from the crystal at rev-vdW-DF2's lattice (a = 5.556, b = 3.295, c = 6.265 Å), and is 7.4 Å thick, with its lowest 50% of atoms held and Si outermost. In rev-vdW-DF2 it had the lowest surface energy, by only 1 to 3%, of 38 endings of 9 low-index faces that aren't polar, each in its smallest cell, at chemical potentials midway between those of the film's equilibria with its two neighbouring solids. In rev-vdW-DF2's tests of this slab with Cl, CO and an adatom, a finer k-mesh than the energies' moved an energy of adsorption by up to 0.03 eV (1.6%), and more held layers by 0.07 eV (4.1%), where the percentages are of those energies' mean size.", "method": "Plane-wave PAW DFT in our DFT code. rev-vdW-DF2 made the structures and vibrations, from starts that learned potentials proposed, and r²SCAN+rVV10, optB88-vdW and RPBE are single points on those structures. optB88-vdW is close kin to rev-vdW-DF2, so their agreement shows little. RPBE has no dispersion, so it binds large fragments too weakly, to the slab and to each other. A star marks what is adsorbed. Energies are electronic, with no zero-point energy unless they say so. PET-MAD ran with D3 dispersion. The slab is Ir48Si48, with its lowest 48 atoms held, in a cell of 1.57 nm² by 25 Å, with a dipole correction. Its k-mesh is 2×2 shifted for structures and 2×2 shifted for energies, which are extrapolated from a Gaussian smearing of 0.2 eV. Each energy had a search for lower electronic states. rev-vdW-DF2's also tested for a magnet, and the other methods have spin only where it found one. In a bond or a structure the slab's atoms are marked (s) and the layer's (l), and z is from the slab's highest atom under the layer alone. Atoms count as bonded within 1.22 times the sum of their covalent radii plus 0.1 Å, and hollows of different stacking aren't told apart. Wavenumbers are with the slab held still, so by the reduced mass the stretch of a bond to one of its atoms is too low, by up to about half where that atom is much the lighter. The layer is held still too, so the stretch of a heavy atom's bond to one of its light atoms can be several times too low. The layer serves as the surface. Its atoms stay near their places in the lowest arrangement found in which all touch the slab, and none of the slab's moves by over about 1.8 Å. Each energy is taken against that layer alone. Whatever the equation names is added to the whole layer. Whether such a layer would form, or last at a process's temperature, isn't tested here.", "the_layer_alone_in_rev-vdW-DF2": {"copies_by_their_bonds": {"Si to 2 Ir and 1 Si": 7, "Si to 1 Si": 7, "Si to 1 Ir and 1 Si": 6, "Si to 1 Ir and 2 Si": 3, "Si to 2 Ir": 1}, "contacts_of_bonding_length_between_copies": {"Si–Si": 36}}, "known_errors": ["Against 9 binding energies of H, O and small molecules on Ru, Rh and Ir, derived from measurements, the mean absolute error was 0.33 eV (29% of the mean size) in rev-vdW-DF2, 0.49 (43%) in r²SCAN+rVV10, 0.33 (29%) in optB88-vdW and 0.29 (25%) in RPBE. In rev-vdW-DF2, all of them were too strong. RPBE's error is mostly that of NH₃ and two alkanes, which it binds too weakly or not at all. In rev-vdW-DF2, 7 differences between them of over 0.2 eV (0.61 on average) were 25% off, and 100% had the right sign. So rev-vdW-DF2 missed our pass mark (0.2 eV and 25%, with differences under 50% off and 85% right in sign). Trends between faces are barely tested. No measured case had a halogen, a precursor or a large ligand, or was on Mo or a compound.", "That check is of clean faces. Among spectators only two values were checked, water's binding among O on Ru and CO's barrier to burning among O on Rh (with 0.44 of a layer, against the measured 0.5), and the mean absolute error was 0.18 eV (20% of the mean size) in rev-vdW-DF2, 0.33 (37%) in r²SCAN+rVV10, 0.18 (21%) in optB88-vdW and 0.27 (30%) in RPBE. These are too few for a pass.", "A lower arrangement may exist. A fragment that is no step's reactant has seldom had such a start.", "Of 161 random states and tops on covered faces, a search twice as long from another seed found one lower by over 0.1 eV for 29 (18%), by 1.12 eV at most, and only a higher one for 25. It found one for 1 of the 2 that had none.", "In 14 random cases with no spin in the narrower cells, VASP's r²SCAN+rVV10 gave the saddles' heights over their two ends within 0.008 eV of this program's on average (1.0% of their mean size), and 0.04 eV at worst."], "search": "The learned potential PET-MAD relaxed 32 starts. Another learned potential relaxed the lowest again, with more starts. DFT relaxed 3 of the proposed structures. The given state is from one that was taken from the path of a step.", "reaction": "0.5 H2(g) → H*", "its_energy_eV": {"covered": {"rev-vdW-DF2": -0.8, "r²SCAN+rVV10": -0.9, "optB88-vdW": -0.93, "RPBE": -0.68, "range": "0.25 eV, 30% of their mean size (0.13 eV without RPBE)", "signs": "agree"}, "clean": {"rev-vdW-DF2": -0.36, "r²SCAN+rVV10": -0.53, "optB88-vdW": -0.29, "RPBE": -0.23}}, "rise_from_the_clean_face_eV": {"rev-vdW-DF2": -0.44, "r²SCAN+rVV10": -0.37, "optB88-vdW": -0.64, "RPBE": -0.45, "range": "0.27 eV, 57% of their mean size (0.27 eV without RPBE)", "signs": "agree"}, "in_rev-vdW-DF2": {"bonded": "H to 1 Si", "bonded_on_the_clean_face": "H to 1 Ir", "bonds_to_the_slab_Å": {"H1–Si(l)": [1.5]}, "bader_charge_e": -0.62, "work_function_eV": {"the_layer_alone": 4.74, "with_it": 4.69}, "wavenumbers_cm-1": "507 591 2057", "structure_Å": "H1 0.00 0.00 4.29; Si(l) 0.47 -0.33 2.90"}, "doubts": ["Some of these results are doubtful; see the notes after them."], "notes_on_the_results": {"doubts": ["H* moves an atom of the slab or the layer by 1.38 Å, so it doesn't simply lie on the face as that was cut.", "The layer itself may not last. In rev-vdW-DF2 a structure of it in which a copy rose out of contact with the slab lay 0.23 eV lower, and was set aside."]}, "run_times": ["a search for a fragment's layers with the learned potential PET-MAD (132 atoms): 5,184 s on 16 vCPUs (AMD EPYC).", "anneals by molecular dynamics, and relaxations with a learned potential, and not DFT (120 atoms): 86 s on one shared H100.", "relaxations with a learned potential, and not DFT, 2 runs (120 to 121 atoms): 2 to 8 s each on one shared H100.", "rev-vdW-DF2 relaxation of a slab in our DFT code, 8 runs (120 to 121 atoms): 104 to 547 s each on 16 vCPUs (AMD EPYC, Intel Xeon).", "rev-vdW-DF2 single point on a slab in our DFT code, with a search for lower electronic states, 4 runs (120 to 121 atoms): 84 to 570 s each on 16 vCPUs (AMD EPYC, Intel Xeon).", "a search for a fragment's poses with the learned potential PET-MAD (121 atoms): 62 s on 16 vCPUs (AMD EPYC).", "r²SCAN+rVV10 single point on a slab in our DFT code, with a search for lower electronic states, 2 runs (120 to 121 atoms): 218 to 856 s each on 16 vCPUs (Intel Xeon).", "optB88-vdW single point on a slab in our DFT code, with a search for lower electronic states, 2 runs (120 to 121 atoms): 53 to 67 s each on 16 vCPUs (Intel Xeon).", "RPBE single point on a slab in our DFT code, with a search for lower electronic states, 2 runs (120 to 121 atoms): 45 to 92 s each on 16 vCPUs (Intel Xeon).", "rev-vdW-DF2 force constants of an adsorbate by finite differences in our DFT code (121 atoms): 133 s on 16 vCPUs (Intel Xeon)."]}